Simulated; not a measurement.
{"formula": "Bi6TiO8(PO4)2", "space_group": "C2", "property": "spontaneous polarisation and its reversal", "method": {"name": "r²SCAN, by the Berry phase along a path from a relaxed non-polar structure, at 0 K", "program": "The DFT code, with our own scripts for that structure, the path, the branch and the barrier", "known_error": "In our tests on 22 ferroelectric phases, the polarisation at 0 K was typically 28% from the one measured at finite temperature and usually too high, by half or more in all five with barriers under 5 meV per atom. At worst it was 6.6 times the measured one in SrBi₂Ta₂O₉ and 3.5 times in Sn₂P₂S₆, or 1.9 and 2.3 times other published values, which we took up only after seeing those misses. No measurement tests the barrier or the field."}, "notes": ["The polarisation is the change from the reference, a non-polar structure halfway to the reversed crystal, on the one branch that the Berry phase follows over 7 points of a path from there to the crystal, which are interpolated and not relaxed. It is the charge that this route carries, and one that moves other atoms, or turns whole molecules, can give another size or the opposite sign.", "The reference was relaxed with its symmetry held, and is given with its own axes, origin and order of sites.", "The shifts of the crystal's sites run from the reference to the crystal, and are measured from the mean of the O atoms.", "The reference is the top of the path. Another route could be easier.", "The ideal field comes from the path's steepest slope of the energy against the polarisation, with the whole crystal turning over at once. Real crystals switch at far lower fields, by moving the walls between domains, if they don't break down first.", "The search went on to far references, which take a large shear, or a shift of over 1.2 Å for some atom or 0.56 Å as a root mean square.", "References were sought only in the crystal's primitive cell. An antipolar order that needs a larger cell wasn't tried, and could lie far lower, even below the crystal.", "Where a cation has a lone pair, as Pb, Bi and Sn can, r²SCAN can greatly overstate the polar distortion, as it did in PbTiO₃ and Sn₂P₂S₆.", "The values leave out spin–orbit coupling."], "structure": {"cell": {"a": 15.32, "b": 5.401, "c": 11.311, "beta": 132.47}, "sites": [["Bi", "4c", 0.0108, 0, 0.6779], ["Bi", "4c", 0.161, 0.4523, 0.9857], ["Bi", "4c", 0.1615, 0.4982, 0.6524], ["Ti", "2a", 0, 0.0185, 0], ["P", "4c", 0.1421, 0.5344, 0.2712], ["O", "2b", 0, 0.254, 0.5], ["O", "2b", 0, 0.7428, 0.5], ["O", "4c", 0.0671, 0.5187, 0.3156], ["O", "4c", 0.0878, 0.0715, 0.9439], ["O", "4c", 0.1017, 0.7726, 0.1633], ["O", "4c", 0.1143, 0.3101, 0.1638], ["O", "4c", 0.1681, 0.2652, 0.8178], ["O", "4c", 0.1725, 0.7612, 0.8224], ["O", "4c", 0.2253, 0.0567, 0.5912]], "relaxed_in": "r²SCAN", "starting_structure": "a calculated one from the Materials Project"}, "values": {"spontaneous_polarisation_μC_per_cm2": 35.0, "switching_barrier_upper_bound_meV_per_atom": 12.8, "polar_well_depth_upper_bound_meV_per_atom": 12.8, "ideal_switching_field_upper_bound_MV_per_cm": 6.7, "its_components_along_the_axes_μC_per_cm2": {"b": -35.0}, "quanta_between_branches_μC_per_cm2": {"b": 25.1}, "shifts_along_the_polarisation_Å": {"Bi1": 0.17, "Bi2": 0.43, "Bi3": 0.18, "Ti": 0.07, "P": -0.01, "O1": 0.18, "O2": 0.18, "O3": 0.07, "O4": -0.21, "O5": -0.04, "O6": -0.06, "O7": 0.1, "O8": 0.1, "O9": -0.13}, "reference_band_gap_eV": 2.87, "reference_energy_above_the_crystal_meV_per_atom": 12.8, "reference_structure": {"space_group": "C2/m", "cell": {"a": 15.293, "b": 5.334, "c": 11.241, "beta": 132.67}, "sites": [["Bi", "4i", 0.0082, 0, 0.6809], ["Bi", "4i", 0.335, 0, 0.0142], ["Bi", "4i", 0.3383, 0, 0.3492], ["Ti", "2a", 0, 0, 0], ["P", "4i", 0.3581, 0, 0.7272], ["O", "4h", 0, 0.2564, 0.5], ["O", "4i", 0.0894, 0, 0.944], ["O", "4i", 0.2252, 0, 0.5832], ["O", "4i", 0.4367, 0, 0.6868], ["O", "8j", 0.1101, 0.2667, 0.1661], ["O", "8j", 0.1731, 0.2527, 0.8256]]}}, "ground_state": {"method": "r²SCAN", "program": "dft", "energy_above_hull_meV_per_atom": 0, "magnetic_order": "none"}, "notes_on_the_results": {"notes": ["The path has a gap at every point that was calculated.", "Another reference, in space group Fmmm, lies 32.0 meV per atom above the crystal. Its unrelaxed path's barrier is 32.0 meV per atom. It gives the same polarisation.", "A far one, in space group P-1, lies 697 meV per atom above the crystal. It gives no polarisation, since it has no gap, or one under 0.15 eV, in r²SCAN (whose gaps are usually too narrow).", "Of three far references that were found, DFT was given only the nearest two.", "The remaining notes are on the crystal's structure and ground state.", "Without spin–orbit coupling, a wide gap in r²SCAN of an oxide of Bi is typically within about 10% of the measured edge of absorption."]}, "run_times": {"this_property": ["r²SCAN relaxation, 7 runs (25 atoms): from 7 s (24 k-points, 2 steps) to 1.7 min (32 k-points, 35 steps) on 16 vCPUs, summing to 4.4 min.", "r²SCAN single point, 3 runs (25 atoms): from 20 s (144 k-points) to 42 s (108 k-points) on 16 vCPUs (Intel Xeon), summing to 97 s.", "r²SCAN single point with band energies, 6 runs (25 atoms): from 9 s (24 k-points, bands at 45 k-points) to 52 s (72 k-points, bands at 180 k-points) on 16 vCPUs (Intel Xeon), summing to 2.6 min.", "r²SCAN single point with band energies, 3 runs (25 atoms, 24 k-points): from 40 s (bands at 15 k-points) to 48 s (bands at 22 k-points) on 4 vCPUs (Intel Xeon), summing to 2.1 min.", "r²SCAN single point with Berry-phase polarisation, 19 runs (25 atoms, 5×5×5 k-mesh): 12 to 70 s each on 16 vCPUs, summing to 12 min.", "The learned potential PET-OMat, screening of polarisation-switching paths (25 atoms, 3 paths): 32 s on 4 vCPUs (AMD EPYC).", "r²SCAN single point with Berry-phase polarisation, stopped by an error, 2 runs (25 atoms, 5×5×5 k-mesh): 2.1 to 2.3 min each on 16 vCPUs (Intel Xeon).", "Together these used 6.8 vCPU-hours."]}}